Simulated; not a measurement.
{"formula": "RbFe(HPO3)2", "space_group": "P6_3mc", "property": "electric field gradients and quadrupole couplings", "method": {"name": "r²SCAN+U (U = 2.5 eV on Fe)", "program": "dft", "known_error": "In our tests on 74 crystals, none a known magnet or with a U, 83 quadrupole couplings lay typically 10% from the measured ones, but small ones can be far off, and in four salts with nearly degenerate d orbitals Fe's Mössbauer splittings were mostly 1.6 to 3 times too large."}, "notes": ["The gradients are for atoms at rest. Vzz is the tensor's principal value of largest size. A coupling is the size of eQVzz/h, for the isotope's tabulated quadrupole moment Q (Stone, IAEA, INDC(NDS)-0833, 2021). A site's number counts its element's sites in the structure's order.", "The gradients are those of the magnetic state, whose order, uneven filling of the orbitals or slight distortion can give a site a gradient or an asymmetry that the structure's symmetry forbids. Where it makes a site's atoms differ, the largest is given. An NQR line leaves out the hyperfine field of that order, which would split it.", "Our tests had no ²H. Where water or a CH₃, NH₃ or NH₄ group turns, a measured coupling is an average, and can be far smaller.", "The remaining notes are on the crystal's structure and ground state.", "In our tests on oxides, the gap in r²SCAN with a U missed measured ones by 0.5 eV on average, and was about as often too wide as too narrow.", "r²SCAN+U can choose the wrong magnetic order, or give one to a crystal that really has none."], "values": {"sites": {"Rb": {"Vzz_1e21_V_per_m2": -0.8, "asymmetry": 0.0, "Vzz_axis": "along c", "isotope": "87Rb", "quadrupole_coupling_size_MHz": 2.59, "highest_NQR_line_MHz": 1.3}, "Fe": {"Vzz_1e21_V_per_m2": 1.79, "asymmetry": 0.01}, "H1": {"Vzz_1e21_V_per_m2": 1.76, "asymmetry": 0.0, "isotope": "2H", "quadrupole_coupling_size_MHz": 0.122, "highest_NQR_line_MHz": 0.091}, "H2": {"Vzz_1e21_V_per_m2": 1.64, "asymmetry": 0.0, "isotope": "2H", "quadrupole_coupling_size_MHz": 0.113, "highest_NQR_line_MHz": 0.085}, "P1": {"Vzz_1e21_V_per_m2": -2.45, "asymmetry": 0.01}, "P2": {"Vzz_1e21_V_per_m2": -1.31, "asymmetry": 0.02}, "O1": {"Vzz_1e21_V_per_m2": 8.34, "asymmetry": 0.46, "isotope": "17O", "quadrupole_coupling_size_MHz": 5.16, "highest_NQR_line_MHz": 1.49}, "O2": {"Vzz_1e21_V_per_m2": 9.49, "asymmetry": 0.23, "isotope": "17O", "quadrupole_coupling_size_MHz": 5.87, "highest_NQR_line_MHz": 1.74}}}, "structure": {"cell": {"a": 5.357, "c": 12.729}, "sites": [["Rb", "2b", "1/3", "2/3", 0], ["Fe", "2b", "1/3", "2/3", 0.2948], ["H", "2a", 0, 0, 0.24], ["H", "2b", "1/3", "2/3", 0.5602], ["P", "2a", 0, 0, 0.3492], ["P", "2b", "1/3", "2/3", 0.6705], ["O", "6c", 0.1569, 0.8431, 0.3875], ["O", "6c", 0.4917, 0.5083, 0.7016]], "relaxed_in": "r²SCAN+U (U = 2.5 eV on Fe)", "starting_structure": "a calculated one from the Materials Cloud three-dimensional crystals database, as copied in the data set Massive Atomic Diversity"}, "ground_state": {"method": "r²SCAN+U", "program": "dft", "energy_above_hull_meV_per_atom": 26, "magnetic_order": "antiferromagnetic"}, "run_times": {"this_property": ["r²SCAN+U single point with electric field gradients (48 atoms, 72 k-points, spin-polarised): 55 s on 16 vCPUs (AMD EPYC)."]}}